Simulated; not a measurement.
{"material": "ErSb on 4H-SiC(000-1)", "family": "contacts to silicon carbide", "design": {"semiconductor": "4H-SiC", "face": "(000-1)", "contact": "ErSb"}, "name": "ErSb on 4H-SiC(000-1)", "semiconductor": "4H-SiC", "semiconductor_face": "(000-1)", "contact": "ErSb", "contact_structure": "rock salt", "contact_space_group": "Fm-3m", "spin": "none, so any magnetic order is left out", "terminating_element": null, "segregated_element": null, "method": "Periodic cells of alternating semiconductor and contact, each with two interfaces and its own orientation of the contact, which takes the strain. The learned potential PET-MAD chose each cell's endings and arrangement. Our DFT code then relaxed all but the semiconductor's middle in r²SCAN (PAW, 480 eV). A barrier joins r²SCAN's Fermi level to the bulk's HSE06 band edges through the electrostatic potential in that middle, with spin–orbit coupling in the valence edge. It is the named face's, and the interface energy is the mean of that face's and the opposite one's. The interface energy is against the bulk semiconductor and the strained contact, whose strain energy is the learned potential's, at the chemical potentials given, which are in the middle of any range that is left free, and against the pure element for any added atoms. That with no reservoir has each cell at the potentials that favour it least, of those that the two crystals allow. A relaxation has settled once its forces are under 0.12 eV/Å and the next step promises under 0.03 eV, or once they are under 0.35 eV/Å and two steps have gained under 0.03 eV.", "check_against_measurements": {"summary": "This method failed its comparison with measurements on such contacts. Against 8 published barriers of cleanly laid or reacted contacts on bare 6H-SiC, it was 0.39 eV off (root mean square), and 0.18 eV too high on average. Seven more, on oxygen-covered 3C-SiC, were 0.71 eV too low. Over all 15, the difference between two contacts was 0.51 eV off, which is worse than the 0.41 eV of predicting none, and had the right sign in only 12 of 23 pairs that differ by 0.2 eV or more. Most compounds, and interface energies, are unchecked. The calculated gaps are 0.11 to 0.14 eV under the measured ones in Hara's thesis (Kyoto University). So these values are this method's, and aren't known to be a real contact's.", "properties": {}}, "known_limit": "Where our DFT code holds a lanthanide's 4f shell in the core, it uses pslibrary's PAW files with an added f projector. That projector was set by agreement with VASP, so a repeat in VASP isn't wholly independent.", "notes": ["on this polar face the barrier is rough, as the potential's slope in the semiconductor's middle is followed in a straight line to the face", "the 4f electrons of Er are held in the core, as for a trivalent atom", "every interface is clean and at 0 K; the search lets the outer 3 to 4 Å of each crystal mix, which for a reactive metal can take up most or all of the contact, as that may be only 11 Å thick", "the search is short and can miss the lowest arrangement, and the barriers have no image lowering or band bending", "the k-mesh is shifted to leave out the zone's centre, so states at a band's very edge aren't sampled; a negative barrier means that the Fermi level lies in the band, and its size is rough", "VASP supplied the band edges' small steps from the k-mesh to the true extrema, and the spin–orbit shift", "the learned potential was given Y in place of Er", "the search could add or remove outer atoms, so the element that meets the contact needn't be the one that usually ends this face"], "electron_barrier_eV": 2.05, "hole_barrier_eV": 1.08, "hse06_band_gap_eV": 3.14, "interface_energy_J_per_m2": 1.66, "interface_energy_with_no_reservoir_J_per_m2": 2.42, "values_are": "means over the cells", "cells_without_a_result": 0, "barrier_standard_error_eV": 0.25, "barrier_standard_error_is": "from these cells' scatter", "chemical_potentials_against_the_elements_eV": {"Si": -0.36, "C": -0.36, "Er": -1.34, "Sb": -1.34}, "cells": [{"contact_face": "(111)", "contact_strains_percent": [6.4, 6.4], "area_angstrom2": 73.7, "formula": "C81Er21Sb16Si82", "electron_barrier_eV": 1.8, "hole_barrier_eV": 1.33, "interface_energy_J_per_m2": 1.79, "rough_electron_barrier_at_the_opposite_face_eV": 1.35, "k_mesh": [4, 4, 1], "largest_force_eV_per_angstrom": 0.052, "relaxation_settled": true, "thickest_mixed_layer_angstrom": 0.0, "contact_atoms": 37, "contact_atoms_over_3.6_angstrom_from_the_semiconductors": 25, "structure_from_the_learned_potential": {"lattice_angstrom": [[9.227, 0.0, 0.0], [4.614, 7.991, 0.0], [0.763, 2.686, 39.007]], "species": ["Sb", "Sb", "Sb", "Sb", "Er", "Er", "Er", "Er", "Si", "Si", "Si", "Si", "Si", "Si", "Si", "Si", "Si", "Si", "C", "C", "C", "C", "C", "C", "C", "C", "C", "Si", "Si", "Si", "Si", "Si", "Si", "Si", "Si", "Si", "C", "C", "C", "C", "C", "C", "C", "C", "C", "Si", "Si", "Si", "Si", "Si", "Si", "Si", "Si", "Si", "C", "C", "C", "C", "C", "C", "C", "C", "C", "Si", "Si", "Si", "Si", "Si", "Si", "Si", "Si", "Si", "C", "C", "C", "C", "C", "C", "C", "C", "C", "Si", "Si", "Si", "Si", "Si", "Si", "Si", "Si", "Si", "C", "C", "C", "C", "C", "C", "C", "C", "C", "Si", "Si", "Si", "Si", "Si", "Si", "Si", "Si", "Si", "C", "C", "C", "C", "C", "C", "C", "C", "C", "Si", "Si", "Si", "Si", "Si", "Si", "Si", "Si", "Si", "C", "C", "C", "C", "C", "C", "C", "C", "C", "Si", "Si", "Si", "Si", "Si", "Si", "Si", "Si", "Si", "C", "C", "C", "C", "C", "C", "C", "C", "C", "Si", "Si", "Si", "Si", "Si", "Si", "Si", "Si", "Si", "C", "C", "C", "C", "C", "C", "C", "C", "C", "Er", "Er", "Er", "Er", "Er", "Sb", "Sb", "Sb", "Sb", "Er", "Er", "Er", "Er", "Sb", "Sb", "Sb", "Sb", "Er", "Er", "Er", "Er", "Sb", "Sb", "Sb", "Sb", "Er", "Er", "Er", "Er"], "cartesian_positions_angstrom": [[7.691, 4.442, -14.866], [5.409, 0.428, -14.525], [3.076, 4.473, -14.52], [0.738, 0.429, -14.518], [5.667, 3.269, -12.904], [7.691, 6.777, -12.9], [9.709, 3.269, -12.903], [12.299, 7.104, -12.833], [3.074, 1.774, -12.244], [9.275, 5.357, -10.533], [6.107, 5.358, -10.53], [7.692, 2.614, -10.532], [10.768, 7.996, -10.388], [0.001, 0.002, -10.391], [3.079, 5.334, -10.388], [3.078, 0.121, -10.31], [4.514, 2.607, -10.308], [1.641, 2.607, -10.305], [7.692, 6.245, -9.91], [9.251, 3.542, -9.91], [6.131, 3.542, -9.912], [10.76, 6.216, -9.755], [7.691, 0.899, -9.755], [4.624, 6.215, -9.751], [4.638, 0.878, -9.658], [3.078, 3.582, -9.66], [1.517, 0.877, -9.659], [7.69, 6.228, -7.938], [6.143, 3.55, -7.938], [9.238, 3.55, -7.937], [7.69, 0.892, -7.873], [10.763, 6.217, -7.873], [4.618, 6.217, -7.872], [4.622, 0.886, -7.804], [1.531, 0.886, -7.805], [3.077, 3.562, -7.805], [7.69, 4.441, -7.343], [12.304, 7.105, -7.254], [10.749, 4.443, -7.252], [9.218, 7.09, -7.252], [6.162, 1.794, -7.253], [4.632, 4.442, -7.252], [9.218, 1.794, -7.253], [6.162, 7.09, -7.251], [3.076, 1.778, -7.214], [6.158, 1.786, -5.353], [7.689, 4.442, -5.388], [9.224, 7.097, -5.352], [9.221, 1.786, -5.353], [10.755, 4.443, -5.352], [12.303, 7.105, -5.355], [3.076, 1.778, -5.332], [4.624, 4.442, -5.352], [6.156, 7.097, -5.352], [7.689, 0.89, -4.724], [9.219, 3.558, -4.728], [10.765, 6.217, -4.724], [1.533, 0.888, -4.723], [3.076, 3.559, -4.724], [4.614, 6.217, -4.724], [4.618, 0.888, -4.723], [6.159, 3.558, -4.728], [7.69, 6.208, -4.728], [7.69, 0.888, -2.832], [9.227, 3.552, -2.832], [10.765, 6.215, -2.832], [1.538, 0.888, -2.832], [3.076, 3.552, -2.832], [4.614, 6.215, -2.832], [4.614, 0.888, -2.832], [6.152, 3.552, -2.832], [7.69, 6.215, -2.832], [0.0, 0.0, -2.209], [1.538, 2.664, -2.209], [3.076, 5.327, -2.209], [3.076, 0.0, -2.209], [4.614, 2.664, -2.209], [6.152, 5.327, -2.209], [6.152, 0.0, -2.209], [7.69, 2.664, -2.209], [9.227, 5.327, -2.209], [0.0, 0.0, -0.315], [1.538, 2.664, -0.315], [3.076, 5.327, -0.315], [3.076, 0.0, -0.315], [4.614, 2.664, -0.315], [6.152, 5.327, -0.315], [6.152, 0.0, -0.315], [7.69, 2.664, -0.315], [9.227, 5.327, -0.315], [7.69, 0.888, 0.315], [9.227, 3.552, 0.315], [10.765, 6.215, 0.315], [1.538, 0.888, 0.315], [3.076, 3.552, 0.315], [4.614, 6.215, 0.315], [4.614, 0.888, 0.315], [6.152, 3.552, 0.315], [7.69, 6.215, 0.315], [7.69, 0.888, 2.203], [9.227, 3.552, 2.203], [10.765, 6.215, 2.203], [1.538, 0.888, 2.203], [3.076, 3.552, 2.203], [4.614, 6.215, 2.203], [4.614, 0.888, 2.203], [6.152, 3.552, 2.203], [7.69, 6.215, 2.203], [6.152, 1.776, 2.826], [7.69, 4.44, 2.826], [9.227, 7.103, 2.826], [9.227, 1.776, 2.826], [10.765, 4.44, 2.826], [12.303, 7.103, 2.826], [3.076, 1.776, 2.826], [4.614, 4.44, 2.826], [6.152, 7.103, 2.826], [6.152, 1.777, 4.722], [7.691, 4.438, 4.727], [9.227, 7.104, 4.719], [9.23, 1.776, 4.724], [10.766, 4.433, 4.724], [12.304, 7.104, 4.719], [3.073, 1.775, 4.724], [4.612, 4.438, 4.727], [6.152, 7.105, 4.727], [7.693, 0.89, 5.349], [9.228, 3.545, 5.365], [10.765, 6.21, 5.339], [1.537, 0.89, 5.367], [3.074, 3.545, 5.365], [4.61, 6.218, 5.352], [4.61, 0.89, 5.349], [6.151, 3.549, 5.354], [7.693, 6.218, 5.352], [10.764, 6.199, 7.216], [4.604, 0.895, 7.235], [7.698, 0.895, 7.234], [4.611, 6.214, 7.24], [7.691, 6.214, 7.241], [6.151, 3.554, 7.245], [3.078, 3.539, 7.261], [9.225, 3.539, 7.261], [1.537, 0.894, 7.264], [6.151, -0.005, 7.799], [6.151, 5.332, 7.83], [12.296, 5.316, 7.849], [9.234, 5.316, 7.85], [9.227, 0.004, 7.876], [3.075, 0.005, 7.876], [4.623, 2.659, 7.886], [7.679, 2.66, 7.884], [10.765, 2.663, 7.913], [6.152, 0.003, 9.653], [6.151, 5.356, 9.73], [12.27, 5.331, 9.743], [9.26, 5.332, 9.745], [4.604, 7.929, 9.78], [7.699, 7.929, 9.78], [7.623, 2.68, 9.804], [4.68, 2.68, 9.806], [10.763, 2.702, 9.839], [7.703, 6.184, 10.353], [4.6, 6.184, 10.353], [10.766, 6.233, 10.391], [7.644, 0.856, 10.424], [4.659, 0.856, 10.425], [6.152, 3.648, 10.445], [9.182, 3.533, 10.469], [3.12, 3.534, 10.471], [1.537, 0.882, 10.502], [3.21, 1.557, 12.142], [9.089, 1.548, 12.149], [7.956, 4.758, 12.194], [4.336, 4.77, 12.201], [10.757, 7.642, 12.352], [6.146, 2.895, 14.003], [10.756, 3.283, 14.106], [8.377, 7.154, 14.183], [13.127, 7.16, 14.2], [6.158, 5.761, 15.873], [3.847, 1.791, 15.926], [10.739, 5.817, 15.896], [8.447, 1.815, 15.947], [8.443, 4.479, 17.58], [6.139, 0.474, 17.608], [3.839, 4.47, 17.538], [1.536, 0.443, 17.572], [13.071, 7.074, 19.309], [10.809, 3.138, 19.298], [8.447, 7.133, 19.337], [6.098, 3.16, 19.309], [6.123, 5.784, 21.045], [3.837, 1.828, 21.047], [10.778, 5.776, 21.033], [8.454, 1.803, 20.919], [6.248, 0.515, 22.691], [8.457, 4.351, 22.691], [1.437, 0.521, 22.692], [3.835, 4.46, 22.862]]}, "structure_relaxed_in_r2scan": {"lattice_angstrom": [[9.227, 0.0, 0.0], [4.614, 7.991, 0.0], [0.748, 2.676, 38.673]], "species": ["Sb", "Sb", "Sb", "Sb", "Er", "Er", "Er", "Er", "Si", "Si", "Si", "Si", "Si", "Si", "Si", "Si", "Si", "Si", "C", "C", "C", "C", "C", "C", "C", "C", "C", "Si", "Si", "Si", "Si", "Si", "Si", "Si", "Si", "Si", "C", "C", "C", "C", "C", "C", "C", "C", "C", "Si", "Si", "Si", "Si", "Si", "Si", "Si", "Si", "Si", "C", "C", "C", "C", "C", "C", "C", "C", "C", "Si", "Si", "Si", "Si", "Si", "Si", "Si", "Si", "Si", "C", "C", "C", "C", "C", "C", "C", "C", "C", "Si", "Si", "Si", "Si", "Si", "Si", "Si", "Si", "Si", "C", "C", "C", "C", "C", "C", "C", "C", "C", "Si", "Si", "Si", "Si", "Si", "Si", "Si", "Si", "Si", "C", "C", "C", "C", "C", "C", "C", "C", "C", "Si", "Si", "Si", "Si", "Si", "Si", "Si", "Si", "Si", "C", "C", "C", "C", "C", "C", "C", "C", "C", "Si", "Si", "Si", "Si", "Si", "Si", "Si", "Si", "Si", "C", "C", "C", "C", "C", "C", "C", "C", "C", "Si", "Si", "Si", "Si", "Si", "Si", "Si", "Si", "Si", "C", "C", "C", "C", "C", "C", "C", "C", "C", "Er", "Er", "Er", "Er", "Er", "Sb", "Sb", "Sb", "Sb", "Er", "Er", "Er", "Er", "Sb", "Sb", "Sb", "Sb", "Er", "Er", "Er", "Er", "Sb", "Sb", "Sb", "Sb", "Er", "Er", "Er", "Er"], "cartesian_positions_angstrom": [[7.703, 4.45, -14.762], [5.443, 0.427, -14.382], [3.088, 4.507, -14.385], [0.746, 0.433, -14.343], [5.725, 3.309, -12.792], [7.706, 6.708, -12.787], [9.662, 3.322, -12.788], [12.311, 7.111, -12.716], [3.078, 1.779, -12.288], [9.276, 5.356, -10.547], [6.103, 5.357, -10.552], [7.69, 2.609, -10.553], [10.751, 7.993, -10.392], [0.01, 0.006, -10.389], [3.07, 5.316, -10.392], [3.074, 0.133, -10.306], [4.502, 2.6, -10.304], [1.65, 2.597, -10.306], [7.688, 6.247, -9.916], [9.253, 3.537, -9.915], [6.127, 3.538, -9.916], [10.754, 6.21, -9.742], [7.687, 0.897, -9.751], [4.62, 6.21, -9.75], [4.633, 0.877, -9.648], [3.075, 3.575, -9.648], [1.517, 0.877, -9.645], [7.689, 6.232, -7.943], [6.139, 3.545, -7.944], [9.241, 3.544, -7.943], [7.689, 0.891, -7.877], [10.762, 6.214, -7.872], [4.616, 6.214, -7.876], [4.623, 0.883, -7.802], [1.528, 0.883, -7.8], [3.076, 3.563, -7.802], [7.69, 4.441, -7.35], [12.303, 7.104, -7.251], [10.749, 4.44, -7.244], [9.219, 7.09, -7.244], [6.16, 1.791, -7.246], [4.631, 4.44, -7.246], [9.219, 1.791, -7.245], [6.16, 7.089, -7.245], [3.076, 1.777, -7.206], [6.157, 1.785, -5.352], [7.69, 4.44, -5.39], [9.223, 7.095, -5.351], [9.222, 1.785, -5.351], [10.755, 4.44, -5.351], [12.304, 7.104, -5.356], [3.076, 1.776, -5.33], [4.624, 4.441, -5.352], [6.156, 7.094, -5.352], [7.689, 0.888, -4.723], [9.22, 3.556, -4.728], [10.765, 6.216, -4.723], [1.533, 0.886, -4.721], [3.076, 3.557, -4.721], [4.614, 6.216, -4.723], [4.618, 0.886, -4.721], [6.159, 3.556, -4.728], [7.689, 6.207, -4.728], [7.69, 0.888, -2.832], [9.227, 3.552, -2.832], [10.765, 6.215, -2.832], [1.538, 0.888, -2.832], [3.076, 3.552, -2.832], [4.614, 6.215, -2.832], [4.614, 0.888, -2.832], [6.152, 3.552, -2.832], [7.69, 6.215, -2.832], [0.0, 0.0, -2.209], [1.538, 2.664, -2.209], [3.076, 5.327, -2.209], [3.076, 0.0, -2.209], [4.614, 2.664, -2.209], [6.152, 5.327, -2.209], [6.152, 0.0, -2.209], [7.69, 2.664, -2.209], [9.227, 5.327, -2.209], [0.0, 0.0, -0.315], [1.538, 2.664, -0.315], [3.076, 5.327, -0.315], [3.076, 0.0, -0.315], [4.614, 2.664, -0.315], [6.152, 5.327, -0.315], [6.152, 0.0, -0.315], [7.69, 2.664, -0.315], [9.227, 5.327, -0.315], [7.69, 0.888, 0.315], [9.227, 3.552, 0.315], [10.765, 6.215, 0.315], [1.538, 0.888, 0.315], [3.076, 3.552, 0.315], [4.614, 6.215, 0.315], [4.614, 0.888, 0.315], [6.152, 3.552, 0.315], [7.69, 6.215, 0.315], [7.69, 0.888, 2.203], [9.227, 3.552, 2.203], [10.765, 6.215, 2.203], [1.538, 0.888, 2.203], [3.076, 3.552, 2.203], [4.614, 6.215, 2.203], [4.614, 0.888, 2.203], [6.152, 3.552, 2.203], [7.69, 6.215, 2.203], [6.152, 1.776, 2.826], [7.69, 4.44, 2.826], [9.227, 7.103, 2.826], [9.227, 1.776, 2.826], [10.765, 4.44, 2.826], [12.303, 7.103, 2.826], [3.076, 1.776, 2.826], [4.614, 4.44, 2.826], [6.152, 7.103, 2.826], [6.151, 1.777, 4.722], [7.692, 4.439, 4.728], [9.227, 7.104, 4.72], [9.23, 1.775, 4.725], [10.765, 4.434, 4.725], [12.304, 7.104, 4.72], [3.073, 1.775, 4.725], [4.612, 4.439, 4.727], [6.152, 7.105, 4.728], [7.693, 0.89, 5.35], [9.228, 3.546, 5.364], [10.765, 6.211, 5.342], [1.538, 0.89, 5.368], [3.074, 3.546, 5.365], [4.609, 6.219, 5.353], [4.61, 0.89, 5.351], [6.151, 3.549, 5.351], [7.694, 6.22, 5.353], [10.765, 6.198, 7.224], [4.605, 0.897, 7.241], [7.696, 0.896, 7.24], [4.612, 6.216, 7.246], [7.691, 6.216, 7.246], [6.151, 3.556, 7.242], [3.077, 3.544, 7.264], [9.226, 3.544, 7.264], [1.538, 0.893, 7.271], [6.15, -0.004, 7.806], [6.151, 5.332, 7.825], [12.297, 5.316, 7.858], [9.232, 5.316, 7.859], [9.226, 0.008, 7.884], [3.076, 0.007, 7.885], [4.624, 2.664, 7.884], [7.678, 2.664, 7.883], [10.765, 2.665, 7.916], [6.151, -0.002, 9.656], [6.151, 5.356, 9.719], [12.267, 5.349, 9.757], [9.263, 5.349, 9.759], [4.6, 7.928, 9.79], [7.702, 7.928, 9.793], [7.627, 2.681, 9.8], [4.677, 2.685, 9.802], [10.764, 2.705, 9.836], [7.695, 6.186, 10.355], [4.609, 6.187, 10.355], [10.766, 6.244, 10.398], [7.642, 0.865, 10.433], [4.661, 0.867, 10.434], [6.153, 3.647, 10.449], [9.186, 3.53, 10.483], [3.116, 3.534, 10.484], [1.538, 0.889, 10.509], [3.198, 1.566, 12.11], [9.104, 1.547, 12.116], [7.919, 4.728, 12.144], [4.359, 4.753, 12.158], [10.757, 7.708, 12.318], [6.133, 2.885, 13.992], [10.752, 3.237, 14.124], [8.395, 7.138, 14.148], [13.102, 7.142, 14.165], [6.151, 5.786, 15.832], [3.838, 1.779, 15.874], [10.739, 5.8, 15.836], [8.444, 1.802, 15.891], [8.438, 4.473, 17.517], [6.136, 0.467, 17.556], [3.843, 4.465, 17.484], [1.532, 0.441, 17.528], [13.067, 7.082, 19.223], [10.799, 3.146, 19.223], [8.451, 7.128, 19.261], [6.107, 3.157, 19.225], [6.118, 5.778, 20.934], [3.836, 1.832, 20.924], [10.784, 5.773, 20.919], [8.459, 1.805, 20.806], [6.236, 0.519, 22.529], [8.45, 4.363, 22.532], [1.443, 0.514, 22.532], [3.832, 4.46, 22.777]]}}, {"contact_face": "(111)", "contact_strains_percent": [-6.2, -6.2], "area_angstrom2": 57.4, "formula": "C63Er16Sb12Si63", "electron_barrier_eV": 2.3, "hole_barrier_eV": 0.84, "interface_energy_J_per_m2": 1.54, "rough_electron_barrier_at_the_opposite_face_eV": 1.95, "k_mesh": [4, 4, 1], "largest_force_eV_per_angstrom": 0.043, "relaxation_settled": true, "thickest_mixed_layer_angstrom": 0.0, "contact_atoms": 28, "contact_atoms_over_3.6_angstrom_from_the_semiconductors": 20, "structure_from_the_learned_potential": {"lattice_angstrom": [[6.152, 5.327, 0.0], [-7.689, 2.664, 0.0], [-2.321, -0.431, 36.713]], "species": ["Sb", "Sb", "Sb", "Sb", "Er", "Er", "Er", "Er", "Si", "Si", "Si", "Si", "Si", "Si", "Si", "C", "C", "C", "C", "C", "C", "C", "Si", "Si", "Si", "Si", "Si", "Si", "Si", "C", "C", "C", "C", "C", "C", "C", "Si", "Si", "Si", "Si", "Si", "Si", "Si", "C", "C", "C", "C", "C", "C", "C", "Si", "Si", "Si", "Si", "Si", "Si", "Si", "C", "C", "C", "C", "C", "C", "C", "Si", "Si", "Si", "Si", "Si", "Si", "Si", "C", "C", "C", "C", "C", "C", "C", "Si", "Si", "Si", "Si", "Si", "Si", "Si", "C", "C", "C", "C", "C", "C", "C", "Si", "Si", "Si", "Si", "Si", "Si", "Si", "C", "C", "C", "C", "C", "C", "C", "Si", "Si", "Si", "Si", "Si", "Si", "Si", "C", "C", "C", "C", "C", "C", "C", "Si", "Si", "Si", "Si", "Si", "Si", "Si", "C", "C", "C", "C", "C", "C", "C", "Er", "Er", "Er", "Er", "Sb", "Sb", "Sb", "Sb", "Er", "Er", "Er", "Er", "Sb", "Sb", "Sb", "Sb", "Er", "Er", "Er", "Er"], "cartesian_positions_angstrom": [[-1.528, 2.652, -14.868], [1.667, 5.356, -14.748], [-2.331, 6.52, -14.764], [-5.467, 4.089, -14.74], [0.003, 7.098, -12.982], [-3.173, 4.14, -12.827], [4.159, 5.801, -12.843], [0.572, 3.347, -12.825], [-1.536, 2.668, -10.471], [-4.614, 2.648, -10.444], [-7.669, 2.679, -10.442], [-0.018, 5.34, -10.442], [2.987, 5.28, -10.347], [1.632, 2.618, -10.341], [-3.08, 5.44, -10.345], [-1.566, 0.881, -9.835], [0.026, 3.535, -9.833], [-3.069, 3.589, -9.836], [1.503, 6.222, -9.737], [-6.136, 3.524, -9.735], [-1.517, 6.249, -9.737], [3.076, 3.558, -9.651], [-1.546, 0.888, -7.905], [0.007, 3.55, -7.904], [-3.075, 3.566, -7.906], [-6.147, 3.54, -7.86], [-1.528, 6.231, -7.861], [1.522, 6.222, -7.861], [3.075, 3.556, -7.808], [-3.076, 1.785, -7.28], [-0.006, 1.778, -7.278], [-1.535, 4.44, -7.279], [1.524, 4.444, -7.242], [4.62, 4.454, -7.243], [-4.609, 4.432, -7.243], [-0.001, 7.106, -7.223], [-0.002, 1.778, -5.364], [1.532, 4.442, -5.348], [-4.609, 4.435, -5.349], [4.619, 4.447, -5.349], [-3.073, 1.78, -5.366], [-1.537, 4.438, -5.365], [0.001, 7.105, -5.341], [-6.154, 3.556, -4.722], [3.076, 3.553, -4.725], [-3.071, 3.55, -4.726], [-1.538, 6.212, -4.722], [-1.538, 0.893, -4.726], [-0.003, 3.551, -4.726], [1.542, 6.218, -4.722], [-6.152, 3.552, -2.832], [3.076, 3.552, -2.832], [-3.076, 3.552, -2.832], [-1.538, 6.215, -2.832], [-1.538, 0.888, -2.832], [0.0, 3.552, -2.832], [1.538, 6.215, -2.832], [-4.614, 2.664, -2.209], [-3.076, 5.327, -2.209], [-1.538, 2.664, -2.209], [0.0, 5.327, -2.209], [0.0, 0.0, -2.209], [1.538, 2.664, -2.209], [3.076, 5.327, -2.209], [-4.614, 2.664, -0.315], [-3.076, 5.327, -0.315], [-1.538, 2.664, -0.315], [0.0, 5.327, -0.315], [0.0, 0.0, -0.315], [1.538, 2.664, -0.315], [3.076, 5.327, -0.315], [-6.152, 3.552, 0.315], [3.076, 3.552, 0.315], [-3.076, 3.552, 0.315], [-1.538, 6.215, 0.315], [-1.538, 0.888, 0.315], [0.0, 3.552, 0.315], [1.538, 6.215, 0.315], [-6.152, 3.552, 2.203], [3.076, 3.552, 2.203], [-3.076, 3.552, 2.203], [-1.538, 6.215, 2.203], [-1.538, 0.888, 2.203], [0.0, 3.552, 2.203], [1.538, 6.215, 2.203], [0.0, 1.776, 2.826], [1.538, 4.44, 2.826], [-4.614, 4.44, 2.826], [4.614, 4.44, 2.826], [-3.076, 1.776, 2.826], [-1.538, 4.44, 2.826], [0.0, 7.103, 2.826], [0.0, 1.773, 4.723], [1.54, 4.438, 4.725], [-4.614, 4.441, 4.725], [4.612, 4.437, 4.725], [-3.078, 1.776, 4.723], [-1.536, 4.441, 4.723], [0.0, 7.102, 4.732], [-6.151, 3.556, 5.357], [3.076, 3.55, 5.362], [-3.074, 3.555, 5.348], [-1.543, 6.213, 5.357], [-1.543, 0.886, 5.348], [0.002, 3.547, 5.348], [1.541, 6.211, 5.357], [-1.54, 0.874, 7.237], [0.008, 3.553, 7.237], [-3.085, 3.554, 7.237], [3.075, 3.548, 7.261], [-6.147, 3.559, 7.255], [-1.55, 6.211, 7.255], [1.543, 6.203, 7.256], [-1.539, 2.66, 7.833], [-0.002, 0.004, 7.84], [-4.607, 2.658, 7.841], [-0.006, 5.319, 7.84], [1.539, 2.679, 7.89], [3.09, 5.312, 7.891], [-3.093, 5.317, 7.891], [-1.538, 2.66, 9.707], [0.033, 0.032, 9.743], [-0.046, 5.334, 9.744], [-4.601, 2.616, 9.745], [1.505, 2.686, 9.817], [3.111, 5.34, 9.817], [-3.08, 5.284, 9.819], [1.526, 6.198, 10.325], [-6.135, 3.547, 10.327], [-1.544, 6.228, 10.327], [-1.497, 0.898, 10.449], [-0.033, 3.578, 10.451], [-3.085, 3.504, 10.45], [3.076, 3.548, 10.579], [-5.025, 4.057, 12.286], [-2.538, 6.956, 12.278], [1.404, 5.0, 12.292], [-1.543, 2.676, 12.404], [-0.008, 7.107, 14.13], [-2.95, 4.575, 14.326], [3.676, 5.832, 14.326], [0.805, 2.94, 14.324], [3.064, 3.565, 16.235], [-0.678, 4.892, 16.19], [-0.029, 0.814, 16.192], [-3.906, 2.302, 16.176], [-2.302, 6.632, 18.108], [1.546, 5.377, 18.128], [-5.398, 4.011, 18.126], [-1.554, 2.652, 18.08], [0.751, 3.125, 19.986], [-3.034, 4.445, 20.021], [3.848, 5.732, 20.026], [-0.045, 7.144, 20.038]]}, "structure_relaxed_in_r2scan": {"lattice_angstrom": [[6.152, 5.327, 0.0], [-7.689, 2.664, 0.0], [-2.315, -0.453, 36.45]], "species": ["Sb", "Sb", "Sb", "Sb", "Er", "Er", "Er", "Er", "Si", "Si", "Si", "Si", "Si", "Si", "Si", "C", "C", "C", "C", "C", "C", "C", "Si", "Si", "Si", "Si", "Si", "Si", "Si", "C", "C", "C", "C", "C", "C", "C", "Si", "Si", "Si", "Si", "Si", "Si", "Si", "C", "C", "C", "C", "C", "C", "C", "Si", "Si", "Si", "Si", "Si", "Si", "Si", "C", "C", "C", "C", "C", "C", "C", "Si", "Si", "Si", "Si", "Si", "Si", "Si", "C", "C", "C", "C", "C", "C", "C", "Si", "Si", "Si", "Si", "Si", "Si", "Si", "C", "C", "C", "C", "C", "C", "C", "Si", "Si", "Si", "Si", "Si", "Si", "Si", "C", "C", "C", "C", "C", "C", "C", "Si", "Si", "Si", "Si", "Si", "Si", "Si", "C", "C", "C", "C", "C", "C", "C", "Si", "Si", "Si", "Si", "Si", "Si", "Si", "C", "C", "C", "C", "C", "C", "C", "Er", "Er", "Er", "Er", "Sb", "Sb", "Sb", "Sb", "Er", "Er", "Er", "Er", "Sb", "Sb", "Sb", "Sb", "Er", "Er", "Er", "Er"], "cartesian_positions_angstrom": [[-1.507, 2.665, -14.802], [1.68, 5.406, -14.656], [-2.307, 6.522, -14.656], [-5.463, 4.102, -14.638], [0.008, 7.124, -12.859], [-3.192, 4.044, -12.729], [4.257, 5.832, -12.736], [0.535, 3.45, -12.741], [-1.537, 2.66, -10.459], [-4.61, 2.638, -10.429], [-7.671, 2.674, -10.429], [-0.024, 5.341, -10.426], [2.966, 5.276, -10.382], [1.626, 2.595, -10.364], [-3.071, 5.445, -10.366], [-1.569, 0.874, -9.832], [0.023, 3.533, -9.832], [-3.07, 3.584, -9.836], [1.504, 6.216, -9.721], [-6.138, 3.52, -9.723], [-1.523, 6.241, -9.719], [3.071, 3.55, -9.67], [-1.548, 0.882, -7.91], [0.008, 3.548, -7.906], [-3.076, 3.563, -7.909], [-6.148, 3.537, -7.855], [-1.529, 6.226, -7.852], [1.522, 6.219, -7.855], [3.074, 3.552, -7.824], [-3.074, 1.783, -7.276], [-0.007, 1.775, -7.275], [-1.534, 4.435, -7.273], [1.528, 4.44, -7.24], [4.616, 4.448, -7.24], [-4.609, 4.432, -7.241], [-0.001, 7.104, -7.214], [-0.004, 1.778, -5.365], [1.531, 4.44, -5.349], [-4.61, 4.435, -5.35], [4.616, 4.446, -5.35], [-3.073, 1.78, -5.365], [-1.538, 4.436, -5.364], [-0.001, 7.104, -5.339], [-6.155, 3.556, -4.722], [3.075, 3.552, -4.724], [-3.073, 3.551, -4.724], [-1.54, 6.212, -4.721], [-1.538, 0.892, -4.725], [-0.004, 3.55, -4.724], [1.542, 6.217, -4.722], [-6.152, 3.552, -2.832], [3.076, 3.552, -2.832], [-3.076, 3.552, -2.832], [-1.538, 6.215, -2.832], [-1.538, 0.888, -2.832], [0.0, 3.552, -2.832], [1.538, 6.215, -2.832], [-4.614, 2.664, -2.209], [-3.076, 5.327, -2.209], [-1.538, 2.664, -2.209], [0.0, 5.327, -2.209], [0.0, 0.0, -2.209], [1.538, 2.664, -2.209], [3.076, 5.327, -2.209], [-4.614, 2.664, -0.315], [-3.076, 5.327, -0.315], [-1.538, 2.664, -0.315], [0.0, 5.327, -0.315], [0.0, 0.0, -0.315], [1.538, 2.664, -0.315], [3.076, 5.327, -0.315], [-6.152, 3.552, 0.315], [3.076, 3.552, 0.315], [-3.076, 3.552, 0.315], [-1.538, 6.215, 0.315], [-1.538, 0.888, 0.315], [0.0, 3.552, 0.315], [1.538, 6.215, 0.315], [-6.152, 3.552, 2.203], [3.076, 3.552, 2.203], [-3.076, 3.552, 2.203], [-1.538, 6.215, 2.203], [-1.538, 0.888, 2.203], [0.0, 3.552, 2.203], [1.538, 6.215, 2.203], [0.0, 1.776, 2.826], [1.538, 4.44, 2.826], [-4.614, 4.44, 2.826], [4.614, 4.44, 2.826], [-3.076, 1.776, 2.826], [-1.538, 4.44, 2.826], [0.0, 7.103, 2.826], [-0.0, 1.774, 4.723], [1.539, 4.439, 4.724], [-4.614, 4.442, 4.724], [4.611, 4.438, 4.724], [-3.078, 1.777, 4.723], [-1.537, 4.441, 4.723], [-0.001, 7.103, 4.732], [-6.151, 3.557, 5.358], [3.075, 3.551, 5.361], [-3.074, 3.555, 5.35], [-1.544, 6.213, 5.358], [-1.543, 0.888, 5.35], [0.001, 3.548, 5.35], [1.541, 6.212, 5.358], [-1.538, 0.878, 7.238], [0.007, 3.558, 7.239], [-3.087, 3.556, 7.239], [3.074, 3.551, 7.26], [-6.148, 3.561, 7.255], [-1.55, 6.214, 7.255], [1.543, 6.206, 7.256], [-1.54, 2.664, 7.843], [-0.004, 0.006, 7.843], [-4.608, 2.662, 7.845], [-0.006, 5.322, 7.845], [1.539, 2.684, 7.893], [3.091, 5.314, 7.893], [-3.097, 5.319, 7.893], [-1.539, 2.664, 9.708], [0.034, 0.032, 9.738], [-0.047, 5.343, 9.741], [-4.607, 2.616, 9.74], [1.497, 2.678, 9.816], [3.107, 5.352, 9.816], [-3.071, 5.291, 9.817], [1.528, 6.207, 10.332], [-6.143, 3.547, 10.334], [-1.543, 6.228, 10.333], [-1.497, 0.903, 10.468], [-0.035, 3.581, 10.468], [-3.086, 3.51, 10.469], [3.073, 3.551, 10.61], [-4.929, 4.084, 12.177], [-2.572, 7.018, 12.198], [1.39, 4.907, 12.184], [-1.54, 2.669, 12.351], [-0.005, 7.106, 14.072], [-2.942, 4.568, 14.298], [3.658, 5.829, 14.289], [0.803, 2.93, 14.287], [3.068, 3.562, 16.13], [-0.657, 4.878, 16.094], [-0.042, 0.788, 16.088], [-3.909, 2.322, 16.09], [-2.289, 6.622, 17.991], [1.558, 5.373, 18.025], [-5.405, 4.02, 18.016], [-1.535, 2.643, 17.977], [0.754, 3.128, 19.889], [-3.029, 4.435, 19.882], [3.857, 5.706, 19.895], [-0.041, 7.155, 19.897]]}}], "notes_on_the_results": {"notes": ["the search could add or remove atoms at the chemical potentials given, as if from a reservoir, and the interface energy includes what that gained; had the two crystals been their only source, with pure elements left over, the same cells would give 2.42 J/m², or less if those elements reacted in turn"]}, "run_times": ["structure search with the learned potential PET-MAD, 2 runs (154 to 200 atoms): 838 to 937 s each on 16 vCPUs (AMD EPYC).", "r²SCAN relaxation in our DFT code, 2 runs (154 to 200 atoms): 169 to 300 s each on 16 vCPUs (Intel Xeon).", "r²SCAN single point in our DFT code (200 atoms): 738 s on 16 vCPUs (AMD EPYC).", "r²SCAN single point in our DFT code (154 atoms): 111 s on 16 vCPUs (Intel Xeon)."]}